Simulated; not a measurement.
{"formula": "C24H16Au2N8Pt", "space_group": "P-1", "property": "refractive index and optical absorption", "method": {"name": "r²SCAN+rVV10 by independent particles, moved to HSE06's gap, without excitons, local fields, phonons or spin–orbit coupling", "program": "dft", "known_error": "In our tests on three crystals of molecules or rare-gas atoms the refractive index was 6 to 9% too high, partly because their relaxed cells are denser than the measured ones."}, "notes": ["If p, d or f levels of Pt and Au form a band edge, spin–orbit coupling mixes them, which can brighten a weak or forbidden transition, though not one that parity forbids, and can shrink the spread between polarisations.", "The onsets rest on HSE06's gap, which is too narrow in such crystals, and leave out excitons, which lower a real edge and so take back much of that error, or reverse it. In our two tests, that gap lay 0.3 and 0.4 eV above the measured edge of absorption.", "Coordinates of k are in the reciprocal axes of the conventional cell."], "caution": "Some of these results are doubtful; see the notes after them.", "values": {"refractive_index_at_long_wavelengths": 2.0, "electronic_permittivity": 3.99, "refractive_index_at_589_nm": 2.1, "refractive_index_at_589_nm_by_polarisation": {"at 6° from a": 1.78, "at 14° from c": 2.14, "nearly perpendicular to the ac plane": 2.35}, "birefringence_at_long_wavelengths": 0.497, "birefringence_at_589_nm": 0.561, "abbe_number": null, "onset_of_direct_absorption_at_1_per_μm_eV": 2.7, "onset_above_band_gap_eV": 0.11, "onset_of_direct_absorption_at_10_per_μm_eV": 3.77, "direct_absorption_at_589_nm_per_μm": 0, "efficiency_of_an_ideal_solar_cell_0.5_μm_thick_by_direct_absorption_percent": 6.5}, "structure": {"cell": {"a": 6.924, "b": 9.207, "c": 9.148, "alpha": 75.03, "beta": 77.1, "gamma": 79.98}, "sites": [["Pt", "1a", 0, 0, 0], ["Au", "2i", 0.3429, 0.0211, 0.161], ["C", "2i", 0.0908, 0.3007, 0.7852], ["C", "2i", 0.1322, 0.3949, 0.6404], ["C", "2i", 0.1579, 0.0884, 0.6797], ["C", "2i", 0.1809, 0.3339, 0.5115], ["C", "2i", 0.1966, 0.1781, 0.532], ["C", "2i", 0.202, 0.924, 0.7178], ["C", "2i", 0.2485, 0.7162, 0.9206], ["C", "2i", 0.2621, 0.2427, 0.129], ["C", "2i", 0.2881, 0.8377, 0.6111], ["C", "2i", 0.3405, 0.6256, 0.8191], ["C", "2i", 0.3553, 0.6859, 0.6624], ["C", "2i", 0.3934, 0.7983, 0.2316], ["N", "2i", 0.0957, 0.1512, 0.8042], ["N", "2i", 0.1738, 0.8604, 0.8716], ["N", "2i", 0.1963, 0.3686, 0.1249], ["N", "2i", 0.4022, 0.669, 0.2874], ["H", "2i", 0.0564, 0.3452, 0.8876], ["H", "2i", 0.1249, 0.5148, 0.6315], ["H", "2i", 0.2128, 0.4053, 0.3966], ["H", "2i", 0.2372, 0.673, 0.0434], ["H", "2i", 0.2428, 0.1268, 0.4336], ["H", "2i", 0.3062, 0.8887, 0.4888], ["H", "2i", 0.3989, 0.5096, 0.8635], ["H", "2i", 0.423, 0.617, 0.5802]], "relaxed_in": "r²SCAN+rVV10", "starting_structure": "a measured one from the Crystallography Open Database"}, "ground_state": {"method": "r²SCAN+rVV10", "program": "dft", "energy_above_hull_meV_per_atom": 256, "magnetic_order": "none"}, "notes_on_the_results": {"notes": ["Every transition is moved up by 0.77 eV, which makes the least direct gap 2.68 eV, as in HSE06. The band gap in HSE06 is 2.59 eV, and without phonons nothing is absorbed between the two.", "The transition across r²SCAN+rVV10's least direct gap, at the zone-boundary point k = (0, 0.5, 0.5), is weak: its Kane energy 2|p|²/m is 0.08 eV, as a mean over polarisations. The first transition at that point whose mean Kane energy is 1 eV or more lies 1.10 eV higher.", "Some polarisation reaches 1 per μm at 2.68 eV, and at 3.73 eV all of them do, a spread of 1.05 eV. The first polarisation lies at 35° from c and the last at 11° from a, 35° apart. In between, the strongest absorption falls back to 0.07 per μm, at 3.20 eV.", "Up to 10 eV, the mean ε₂, smoothed by 0.1 eV, has 7 peaks, of which the lowest in energy and the most prominent are 0.43 at 2.8 eV, 4.3 at 4.4 eV, 4.6 at 5.0 eV and 3.8 at 7.6 eV.", "The mean index rises by 0.1097 from 656 to 486 nm, for an Abbe number of 10.0, which doesn't count, since the crystal absorbs at or near those wavelengths.", "Sunlight (AM1.5G) offers 5.2 mA/cm² above the band gap of 2.59 eV, of which a film 500 nm thick on a mirror, with no reflection at its front, absorbs 3.1 by direct transitions. With only the radiative loss of a perfect absorber with that gap, a film's efficiency would be 6.5%.", "Spin–orbit coupling, which is left out, narrows the least direct gap by 0.12 eV, and may move the onsets by as much.", "The remaining notes are on the crystal's structure and ground state.", "In our tests on crystals of molecules, so narrow a gap in r²SCAN+rVV10 was typically 25 to 40% narrower than HSE06's."]}, "run_times": {"this_property": ["HSE06 single point with band energies (51 atoms, 18 k-points, bands at 6 k-points): 37 s on 32 vCPUs (Intel Xeon).", "r²SCAN+rVV10 single point with independent-particle optics (51 atoms, 36 k-points, 238 bands, k·p interpolation between the k-points): 59 s on 16 vCPUs (Intel Xeon).", "r²SCAN+rVV10 single point with independent-particle optics (51 atoms, 36 k-points, 1 k-point for the optics, 73 empty bands): 21 s on 16 vCPUs (AMD EPYC).", "Together these used 41 vCPU-minutes."]}}